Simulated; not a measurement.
{"formula": "LiIn2CrF6", "space_group": "Fm-3m", "property": "magnetic ground state among collinear orders", "method": {"name": "r²SCAN+U (U = 1 eV on Cr)", "program": "dft", "known_error": "On oxides and halides with a U in our tests, it told rightly whether a magnet has a net moment or is an antiferromagnet in 158 of 184, missed measured ordered moments by 0.3 μB on average, and gave an order to 10 of 11 that really have none. Its competing phases and elements may have used any of our builds. Put on one zero, their energies agreed within 0.13 meV per atom in nine of ten, but about one magnetic run in fifty ended in another state."}, "notes": ["The moments are spins alone, and a site's is that within a sphere whose radius is about 0.4 of its atom's shortest bond.", "In our tests on five chlorides and bromides, the gap in r²SCAN with a U was up to 1.5 eV too narrow. We have tested no fluoride, whose gap may be several eV too narrow."], "caution": "Some of these results are doubtful; see the notes after them.", "values": {"magnetic_order": "ferromagnetic", "kind_of_order_is_decided_in_this_method": false, "net_moment_μB_per_formula_unit": 3.0, "magnetisation_T": 0.25, "site_moments_μB": {"Cr": 2.42}, "list_of_orders": [{"order": "spins opposed in 2/3 of the Cr–Cr pairs at 5.79 Å", "energy_meV_per_magnetic_atom": -0.2}, {"order": "spins opposed in half of the Cr–Cr pairs at 5.79 Å", "energy_meV_per_magnetic_atom": -0.2}, {"order": "parallel spins", "energy_meV_per_magnetic_atom": 0}, {"order": "no moments", "energy_meV_per_magnetic_atom": 3825}]}, "structure": {"cell": {"a": 8.195}, "sites": [["Li", "4a", 0, 0, 0], ["In", "8c", 0.25, 0.25, 0.25], ["Cr", "4b", 0.5, 0.5, 0.5], ["F", "24e", 0.2641, 0, 0]], "relaxed_in": "r²SCAN+U (U = 1 eV on Cr)", "starting_structure": "a calculated one from the Alexandria database"}, "ground_state": {"method": "r²SCAN+U", "program": "dft", "energy_above_hull_meV_per_atom": 61}, "notes_on_the_results": {"notes": ["By their coarse meshes of k-points, the list's energies can be several meV off.", "The lowest orders that were compared lie within 1 meV per magnetic atom of each other, so in this method the crystal would order only below about 10 K, if at all, unless other pairs of spins couple more strongly.", "The magnetic order is undecided, since the lowest states are too close to rank with confidence. One of them has opposed spins and no net moment, and the values are for another.", "No state is clearly lower than this one, of those found from four collinear starts. The list's distances and energies, per Cr, are from rougher runs with fewer k-points, on the structure relaxed from parallel spins. With the full k-points, and relaxed only where that promised a gain, the best other state lies 0.2 meV per Cr lower. That is so slight that parallel spins are shown by convention. The gap depends on the order: in r²SCAN+U and on the same k-points, another state, with opposed spins and no net moment, has a gap that is 0.15 eV wider. In the rougher runs, an opposed order at −0.2 meV per Cr has a gap in r²SCAN+U that is 0.20 eV wider than parallel spins'. In the list, the state at +3825 is a metal."]}}